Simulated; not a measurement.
{"formula": "C7H7ClN4", "space_group": "P2_1/c", "property": "orbital make-up of the electronic states", "method": {"name": "r²SCAN+rVV10, with Löwdin's projections of the states", "program": "our DFT code", "known_error": "In our tests on 61 crystals, our DFT code and VASP agreed within 0.05 eV on a centre and 1 point on a share nine times in ten, but another choice of orbitals often changes a share by 10 to 60% of itself, and typically moves a centre by 0.1 eV, or by 0.3 for an early metal's d and 0.7 for a metal's p."}, "notes": ["Our DFT code projects the states on free atoms' orbitals, made orthogonal by Löwdin's method, and our own script averages over energy, so counts and shares are approximate.", "A shell's centre is the mean energy of the middle 80% of its filled states, over all its element's atoms, and its marks are the means around their 10% and 90% points. Its count includes its share of the bonds, so a formally empty shell has one too.", "What a shell has below the lowest energy that is counted, as in the 2s bands of N, O and F, is left out, so its count can be short.", "Energies are from the valence-band top, and states are counted down to −12 eV. A shell may have gaps between its marks, so its centre is a mean and needn't be a level. Weight in a distant band can pull a mark far out, and the centre too.", "The shares of the highest filled and the lowest empty state are means over any states that are degenerate with them. Those within 0.3 eV can differ, since a flatter band nearby can outweigh that state.", "The rest of the states lies in shells that aren't named, such as most elements' outer s, or in no orbital, as between the atoms.", "The remaining notes are on the crystal's structure and ground state.", "In a crystal of molecules, the gap in r²SCAN+rVV10 was typically 35 to 45% narrower than by G₀W₀ in our tests."], "structure": {"cell": {"a": 7.69, "b": 15.72, "c": 6.699, "beta": 91.4}, "sites": [["C", "4e", 0.006, 0.1531, 0.1519], ["C", "4e", 0.181, 0.6639, 0.3438], ["C", "4e", 0.1965, 0.5095, 0.2579], ["C", "4e", 0.2985, 0.1324, 0.6546], ["C", "4e", 0.4028, 0.19, 0.7773], ["C", "4e", 0.4475, 0.5772, 0.2948], ["C", "4e", 0.4833, 0.0038, 0.7394], ["H", "4e", 0.0594, 0.0066, 0.7471], ["H", "4e", 0.159, 0.1472, 0.665], ["H", "4e", 0.2136, 0.7091, 0.2269], ["H", "4e", 0.2268, 0.6885, 0.4883], ["H", "4e", 0.336, 0.1398, 0.4993], ["H", "4e", 0.3945, 0.5367, 0.7833], ["H", "4e", 0.4677, 0.1298, 0.1711], ["N", "4e", 0.1546, 0.1444, 0.1477], ["N", "4e", 0.2694, 0.5836, 0.306], ["N", "4e", 0.325, 0.0446, 0.7184], ["N", "4e", 0.4875, 0.2352, 0.8738], ["Cl", "4e", 0.1409, 0.6205, 0.8394]], "relaxed_in": "r²SCAN+rVV10", "starting_structure": "a measured one from the Crystallography Open Database"}, "values": {"filled_shells": {"C 2p": {"electrons_per_atom": 2.6, "centre_eV": -5.65, "lower_mark_eV": -9.7, "upper_mark_eV": -1.7}, "H 1s": {"electrons_per_atom": 0.6, "centre_eV": -6.42, "lower_mark_eV": -9.5, "upper_mark_eV": -3.4}, "N 2p": {"electrons_per_atom": 3.3, "centre_eV": -4.51, "lower_mark_eV": -9.4, "upper_mark_eV": -2.4}, "Cl 3p": {"electrons_per_atom": 5.8, "centre_eV": -0.22, "lower_mark_eV": -0.4, "upper_mark_eV": -0.1}}, "shares_within_0.3_eV_of_the_valence_band_top_percent": {"Cl 3p": 90, "C 2p": 5, "N 2p": 2, "the rest": 2}, "shares_within_0.3_eV_of_the_conduction_band_bottom_percent": {"C 2p": 55, "N 2p": 35, "H 1s": 3, "Cl 3p": 1, "the rest": 7}, "shares_of_the_highest_filled_state_percent": {"Cl 3p": 77, "C 2p": 19, "N 2p": 2, "the rest": 1}, "shares_of_the_lowest_empty_state_percent": {"C 2p": 54, "N 2p": 35, "H 1s": 4, "Cl 3p": 1, "the rest": 6}}, "ground_state": {"method": "r²SCAN+rVV10", "program": "our DFT code", "energy_above_hull_meV_per_atom": 325, "magnetic_order": "none"}, "notes_on_the_results": {"notes": ["The remaining notes are on the crystal's structure and ground state.", "Its volume ends 5% smaller than in the measured structure from which it began. The calculation leaves out thermal and zero-point expansion."]}, "run_times": {"this_property": ["Our DFT code, r²SCAN+rVV10 single point with density of states (76 atoms, 48 k-points, 288-point k-mesh for the density of states): 2.4 min on 16 vCPUs (AMD EPYC)."]}}